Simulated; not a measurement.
{"formula": "PbHgPuBr6", "space_group": "P312", "property": "band gap", "method": {"name": "HSE06, without phonons or spin–orbit coupling", "program": "dft", "known_error": "We have no test on such magnets, and in our tests on four magnetic dioxides of actinides HSE06 missed the measured gap by 0.3 eV on average."}, "notes": ["Whether the gap is direct is judged in the zone of the magnetic cell, which is twice as large as the crystal's primitive cell and folds its bands.", "Spin–orbit coupling, which is left out, may narrow or close this gap.", "In our tests on 186 insulators with lead, it took 0.3 eV off the gap in the median, and up to 1.4.", "HSE06 with spin–orbit coupling isn't set up here for magnets.", "The remaining notes are on the crystal's structure and ground state.", "A partly filled 5f shell has several states in r²SCAN, and a calculation can end in one that is up to 0.1 eV per atom above the lowest, with another gap and another ranking of the magnetic orders.", "r²SCAN puts the filled 5f levels of plutonium too high and the empty ones too low, so the real gap may be much wider than r²SCAN's, as it was by 1.5 to 2 eV in our tests of three dioxides.", "The ground state's two gaps alone don't show whether spin–orbit coupling has inverted the bands.", "r²SCAN+rVV10 can choose the wrong magnetic order, or give one to a crystal that really has none."], "caution": "The crystal's structure or ground state is in some doubt; see the notes after the results.", "structure": {"cell": {"a": 7.489, "c": 6.529}, "sites": [["Pb", "1a", 0, 0, 0], ["Hg", "1d", "1/3", "2/3", 0.5], ["Pu", "1e", "2/3", "1/3", 0], ["Br", "6l", 0.348, 0.0246, 0.7471]], "relaxed_in": "r²SCAN+rVV10", "starting_structure": "a calculated one from the Alexandria database"}, "values": {"band_gap_eV": 0.75, "gap_type": "indirect", "least_direct_gap_eV": 1.0, "band_gap_with_spin_orbit_eV": null}, "ground_state": {"method": "r²SCAN+rVV10", "program": "dft", "energy_above_hull_meV_per_atom": 144, "band_gap_eV": 0.24, "band_gap_with_spin_orbit_eV": 0.07, "magnetic_order": "antiferromagnetic", "kind_of_order_is_decided_in_this_method": false}, "notes_on_the_results": {"notes": ["The remaining notes are on the crystal's structure and ground state.", "The crystal's relaxation moved far from the starting structure.", "The ground state's moments on plutonium are the spins alone, without the orbital moments that spin–orbit coupling brings. The real moments on plutonium, and their order, may be quite different, or they may vanish.", "The magnetic order is undecided, since the states that were compared may fill their orbitals differently.", "In its magnetic order, a distortion strains the crystal by up to 0.8% and shifts atoms by up to 0.05 Å, which is averaged out in the structure that is given."]}, "run_times": {"this_property": ["HSE06 single point with band energies, 3 runs (18 atoms, 12 k-points, spin-polarised): from 8.3 min (bands at 7 k-points) to 14 min (bands at 5 k-points) on 32 vCPUs (AMD EPYC), summing to 33 min.", "PBEsol+U single point, 3 runs (18 atoms, 4 k-points, spin-polarised): 8 to 35 s each on 4 vCPUs (AMD EPYC), summing to 58 s.", "PBEsol+U search for the lowest filling of the orbitals (18 atoms, 4 k-points, spin-polarised, light settings): 59 s on 4 vCPUs (AMD EPYC).", "HSE06 single point with band energies, with its SCF unconverged (18 atoms, 12 k-points, bands at 7 k-points, spin-polarised): 58 s on 32 vCPUs (AMD EPYC).", "Together these used 18 vCPU-hours."]}}